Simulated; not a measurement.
{"formula": "C16H16BrNO5", "space_group": "P2_1", "property": "electric field gradients and quadrupole couplings", "method": {"name": "r²SCAN+rVV10", "program": "dft", "known_error": "In our tests on 74 crystals, 83 quadrupole couplings of various elements lay typically 10% from the measured ones, and within 25% four times in five, though small ones can be far off."}, "notes": ["The gradients are for atoms at rest. Vzz is the tensor's principal value of largest size. A coupling is the size of eQVzz/h, for the isotope's tabulated quadrupole moment Q (Stone, IAEA, INDC(NDS)-0833, 2021). A site's number counts its element's sites in the structure's order.", "Our tests had no ²H, and no ¹⁴N in a molecule. Where water or a CH₃, NH₃ or NH₄ group turns, a measured coupling is an average, and can be far smaller.", "The remaining notes are on the crystal's structure and ground state.", "In a crystal of molecules, the gap in r²SCAN+rVV10 was typically 35 to 45% narrower than by G₀W₀ in our tests."], "caution": "Some of these results are doubtful; see the notes after them.", "structure": {"cell": {"a": 7.706, "b": 7.866, "c": 12.375, "beta": 100.45}, "sites": [["C", "2a", 0.0321, 0, 0.1271], ["C", "2a", 0.0503, 0.0818, 0.2276], ["C", "2a", 0.1305, 0.5166, 0.216], ["C", "2a", 0.1771, 0.9507, 0.0829], ["C", "2a", 0.2191, 0.1141, 0.2855], ["C", "2a", 0.2562, 0.6482, 0.507], ["C", "2a", 0.2597, 0.6334, 0.3835], ["C", "2a", 0.2669, 0.0415, 0.6693], ["C", "2a", 0.3051, 0.8753, 0.6302], ["C", "2a", 0.3445, 0.9841, 0.1423], ["C", "2a", 0.3415, 0.0502, 0.79], ["C", "2a", 0.3681, 0.065, 0.2442], ["C", "2a", 0.3895, 0.7772, 0.7128], ["C", "2a", 0.4063, 0.8677, 0.8207], ["C", "2a", 0.4248, 0.5685, 0.5705], ["C", "2a", 0.446, 0.5995, 0.6947], ["H", "2a", 0.0285, 0.4241, 0.1863], ["H", "2a", 0.0638, 0.619, 0.7382], ["H", "2a", 0.0986, 0.6415, 0.1796], ["H", "2a", -0.0026, 0.6066, 0.4879], ["H", "2a", 0.1599, 0.8845, 0.0049], ["H", "2a", 0.1176, 0.3878, 0.612], ["H", "2a", 0.2566, 0.4738, 0.1985], ["H", "2a", 0.2312, 0.1776, 0.3643], ["H", "2a", 0.2438, 0.0967, 0.8367], ["H", "2a", 0.3248, 0.8045, 0.8729], ["H", "2a", 0.3594, 0.5111, 0.7286], ["H", "2a", 0.4247, 0.4322, 0.5538], ["H", "2a", 0.4592, 0.9437, 0.1095], ["H", "2a", 0.4502, 0.1418, 0.8026], ["H", "2a", 0.4588, 0.3638, 0.1327], ["H", "2a", 0.4659, 0.1243, 0.4623], ["O", "2a", 0.1102, 0.5755, 0.5391], ["O", "2a", 0.1387, 0.526, 0.3329], ["O", "2a", 0.151, 0.2987, 0.6676], ["O", "2a", 0.2541, 0.8306, 0.5237], ["O", "2a", 0.3656, 0.708, 0.3403], ["N", "2a", 0.1815, 0.1555, 0.6072], ["Br", "2a", 0.1982, 0.4496, 0.9518]], "relaxed_in": "r²SCAN+rVV10", "starting_structure": "a measured one from the Crystallography Open Database"}, "values": {"sites": {"C1": {"Vzz_1e21_V_per_m2": -3.55, "asymmetry": 0.83}, "C2": {"Vzz_1e21_V_per_m2": 2.58, "asymmetry": 0.23}, "C3": {"Vzz_1e21_V_per_m2": 4.95, "asymmetry": 0.03}, "C4": {"Vzz_1e21_V_per_m2": 2.39, "asymmetry": 0.26}, "C5": {"Vzz_1e21_V_per_m2": 2.83, "asymmetry": 0.08}, "C6": {"Vzz_1e21_V_per_m2": -3.55, "asymmetry": 0.82}, "C7": {"Vzz_1e21_V_per_m2": -3.32, "asymmetry": 0.99}, "C8": {"Vzz_1e21_V_per_m2": 2.53, "asymmetry": 0.14}, "C9": {"Vzz_1e21_V_per_m2": -2.98, "asymmetry": 0.45}, "C10": {"Vzz_1e21_V_per_m2": 2.69, "asymmetry": 0.13}, "C11": {"Vzz_1e21_V_per_m2": 1.03, "asymmetry": 0.68}, "C12": {"Vzz_1e21_V_per_m2": 2.66, "asymmetry": 0.44}, "C13": {"Vzz_1e21_V_per_m2": 1.91, "asymmetry": 0.52}, "C14": {"Vzz_1e21_V_per_m2": 0.64, "asymmetry": 0.7}, "C15": {"Vzz_1e21_V_per_m2": 1.08, "asymmetry": 0.98}, "C16": {"Vzz_1e21_V_per_m2": -0.93, "asymmetry": 0.12}, "H1": {"Vzz_1e21_V_per_m2": 2.83, "asymmetry": 0.09, "isotope": "2H", "quadrupole_coupling_size_MHz": 0.196, "highest_NQR_line_MHz": 0.151}, "H2": {"Vzz_1e21_V_per_m2": 2.85, "asymmetry": 0.06, "isotope": "2H", "quadrupole_coupling_size_MHz": 0.197, "highest_NQR_line_MHz": 0.151}, "H3": {"Vzz_1e21_V_per_m2": 2.72, "asymmetry": 0.09, "isotope": "2H", "quadrupole_coupling_size_MHz": 0.188, "highest_NQR_line_MHz": 0.145}, "H4": {"Vzz_1e21_V_per_m2": 2.44, "asymmetry": 0.21, "isotope": "2H", "quadrupole_coupling_size_MHz": 0.169, "highest_NQR_line_MHz": 0.136}, "H5": {"Vzz_1e21_V_per_m2": 2.92, "asymmetry": 0.07, "isotope": "2H", "quadrupole_coupling_size_MHz": 0.201, "highest_NQR_line_MHz": 0.155}, "H6": {"Vzz_1e21_V_per_m2": 3.21, "asymmetry": 0.19, "isotope": "2H", "quadrupole_coupling_size_MHz": 0.222, "highest_NQR_line_MHz": 0.177}, "H7": {"Vzz_1e21_V_per_m2": 2.82, "asymmetry": 0.09, "isotope": "2H", "quadrupole_coupling_size_MHz": 0.195, "highest_NQR_line_MHz": 0.151}, "H8": {"Vzz_1e21_V_per_m2": 2.85, "asymmetry": 0.07, "isotope": "2H", "quadrupole_coupling_size_MHz": 0.197, "highest_NQR_line_MHz": 0.151}, "H9": {"Vzz_1e21_V_per_m2": 2.78, "asymmetry": 0.02, "isotope": "2H", "quadrupole_coupling_size_MHz": 0.192, "highest_NQR_line_MHz": 0.145}, "H10": {"Vzz_1e21_V_per_m2": 2.7, "asymmetry": 0.02, "isotope": "2H", "quadrupole_coupling_size_MHz": 0.187, "highest_NQR_line_MHz": 0.141}, "H11": {"Vzz_1e21_V_per_m2": 2.56, "asymmetry": 0.03, "isotope": "2H", "quadrupole_coupling_size_MHz": 0.177, "highest_NQR_line_MHz": 0.134}, "H12": {"Vzz_1e21_V_per_m2": 2.71, "asymmetry": 0.03, "isotope": "2H", "quadrupole_coupling_size_MHz": 0.188, "highest_NQR_line_MHz": 0.142}, "H13": {"Vzz_1e21_V_per_m2": 2.87, "asymmetry": 0.07, "isotope": "2H", "quadrupole_coupling_size_MHz": 0.198, "highest_NQR_line_MHz": 0.152}, "H14": {"Vzz_1e21_V_per_m2": 2.71, "asymmetry": 0.03, "isotope": "2H", "quadrupole_coupling_size_MHz": 0.187, "highest_NQR_line_MHz": 0.142}, "H15": {"Vzz_1e21_V_per_m2": 2.76, "asymmetry": 0.01, "isotope": "2H", "quadrupole_coupling_size_MHz": 0.191, "highest_NQR_line_MHz": 0.143}, "H16": {"Vzz_1e21_V_per_m2": 2.72, "asymmetry": 0.05, "isotope": "2H", "quadrupole_coupling_size_MHz": 0.188, "highest_NQR_line_MHz": 0.143}, "O1": {"Vzz_1e21_V_per_m2": 15.4, "asymmetry": 0.89, "isotope": "17O", "quadrupole_coupling_size_MHz": 9.56, "highest_NQR_line_MHz": 2.57}, "O2": {"Vzz_1e21_V_per_m2": 15.3, "asymmetry": 0.35, "isotope": "17O", "quadrupole_coupling_size_MHz": 9.5, "highest_NQR_line_MHz": 2.78}, "O3": {"Vzz_1e21_V_per_m2": 20.4, "asymmetry": 0.73, "isotope": "17O", "quadrupole_coupling_size_MHz": 12.6, "highest_NQR_line_MHz": 3.49}, "O4": {"Vzz_1e21_V_per_m2": 16.9, "asymmetry": 0.82, "isotope": "17O", "quadrupole_coupling_size_MHz": 10.5, "highest_NQR_line_MHz": 2.86}, "O5": {"Vzz_1e21_V_per_m2": -14.8, "asymmetry": 0.09, "isotope": "17O", "quadrupole_coupling_size_MHz": 9.14, "highest_NQR_line_MHz": 2.74}, "N": {"Vzz_1e21_V_per_m2": 9.76, "asymmetry": 0.83, "isotope": "14N", "quadrupole_coupling_size_MHz": 4.82, "highest_NQR_line_MHz": 4.62}, "Br": {"Vzz_1e21_V_per_m2": 71.9, "asymmetry": 0.09, "Vzz_axis": "towards a neighbouring C", "isotope": "79Br", "quadrupole_coupling_size_MHz": 537, "highest_NQR_line_MHz": 269}}}, "ground_state": {"method": "r²SCAN+rVV10", "program": "dft", "energy_above_hull_meV_per_atom": 293, "magnetic_order": "none"}, "notes_on_the_results": {"notes": ["Among the atoms of Br, Vzz lies along 2 different directions.", "By Löwdin's projections, Br's p orbital along the axis of Vzz holds 1.22 electrons, and the two across it 1.94 each on average. These counts move charge from anions to cations, so they compare only between sites with like neighbours, and to about 0.03 electron. In our tests such counts followed large changes of a gradient, but not always those of about 10%.", "Where the asymmetry is near 1, Vzz's sign and axis say little.", "The remaining notes are on the crystal's structure and ground state.", "Its volume ends 6% smaller than in the measured structure from which it began. The calculation leaves out thermal and zero-point expansion."]}, "run_times": {"this_property": ["r²SCAN+rVV10 single point with electric field gradients (78 atoms, 60 k-points): 28 s on 16 vCPUs (AMD EPYC).", "r²SCAN+rVV10 single point (78 atoms, 60 k-points): 91 s on 16 vCPUs (Intel Xeon).", "Together these used 32 vCPU-minutes."]}}